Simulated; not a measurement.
{"formula": "MnRhPt2", "space_group": "Cmmm", "property": "relaxed structure and formation energy", "method": {"name": "r²SCAN", "program": "our DFT code", "known_error": "On magnetic metals in our tests, it missed measured formation enthalpies by 0.08 eV per atom and volumes by 2% on average. Its competing phases and elements may have used any of our builds. Put on one zero, their energies agreed within 0.13 meV per atom in nine of ten, but about one magnetic run in fifty ended in another state."}, "notes": ["A learned potential took the relaxation's first steps, and DFT finished it. No distortion of lower symmetry was looked for, except any that an order of spins or orbitals brings, so the crystal may be unstable against one.", "The values with spin–orbit coupling rest on a further run, with no atom moved and the spins started along c. All the others leave it out. In our tests on six compounds, our DFT code and VASP differed by 0.01 eV per atom on average in the coupling's effect on the formation energy.", "The hull is built from a list of measured and predicted phases of these elements, in the same method. Most of those were relaxed by a learned potential and then loosely by DFT, which in a few left the potential's cell as it was.", "In our tests the cohesive energies of 22 transition metals missed by 0.4 eV per atom on average, and a compound carries its elements' errors in proportion.", "The states at the Fermi level are averaged over about 0.1 eV.", "The formation energy is relative to antiferromagnetic δ-Mn (lower in r²SCAN than its usual form), fcc Rh and fcc Pt.", "Our list of phases has no other structure of this formula, so none was compared.", "r²SCAN can give a metal moments that are too large, or that the real one lacks, and can choose the wrong order."], "structure": {"cell": {"a": 5.484, "b": 7.709, "c": 2.757}, "sites": [["Mn", "2a", 0, 0, 0], ["Rh", "2b", 0.5, 0, 0], ["Pt", "4f", 0.25, 0.25, 0.5]], "relaxed_in": "r²SCAN", "before_relaxation": {"source": "a calculated one from the Alexandria database", "space_group": "Cmmm", "cell": {"a": 5.502, "b": 7.732, "c": 2.8}, "sites": [["Mn", "2a", 0, 0, 0], ["Rh", "2b", 0.5, 0, 0], ["Pt", "4f", 0.25, 0.25, 0.5]]}}, "values": {"formation_energy_eV_per_atom": -0.438, "energy_above_hull_meV_per_atom": 12, "cohesive_energy_eV_per_atom": 5.45, "band_gap_eV": 0.0, "states_at_fermi_level_per_eV_per_atom": 0.68, "unenhanced_sommerfeld_coefficient_mJ_per_K2_per_mol_of_atoms": 1.6, "density_g_per_cm3": 15.61, "volume_Å3_per_atom": 14.57, "magnetic_order": "antiferromagnetic", "kind_of_order_is_decided_in_this_method": true, "net_moment_μB_per_formula_unit": 0.0, "formation_energy_with_spin_orbit_eV_per_atom": -0.425, "band_gap_with_spin_orbit_eV": 0.0, "states_at_fermi_level_with_spin_orbit_per_eV_per_atom": 0.71, "dimensions_of_bonding": 3, "is_polar": false, "nearest_neighbours_Å": {"Mn–Pt": 2.74, "Rh–Pt": 2.74}, "neighbours": {"Mn": "8 Pt at 2.74 Å, 2 Rh at 2.74 Å and 2 Mn at 2.76 Å [cuboctahedron]", "Rh": "8 Pt at 2.74 Å, 2 Mn at 2.74 Å and 2 Rh at 2.76 Å [cuboctahedron]", "Pt": "4 Mn at 2.74 Å, 4 Rh at 2.74 Å and 4 Pt (2 at 2.74 and 2 at 2.76 Å) [cuboctahedron]"}, "lowest_mixture_of_other_formulas": [{"formula": "Mn3Pt5", "space_group": "Cmmm", "share_of_atoms": 0.5, "formation_energy_eV_per_atom": -0.642, "structure_is_by_analogy": true}, {"formula": "MnPt3", "space_group": "Pm-3m", "share_of_atoms": 0.25, "formation_energy_eV_per_atom": -0.515, "structure_is_from": "the Materials Project"}, {"formula": "Rh", "share_of_atoms": 0.25}], "energy_above_that_mixture_meV_per_atom": 12}, "repeats": [{"of": "relaxation and ground state", "report": ["VASP relaxed MnRhPt₂ again in r²SCAN, from our DFT code's structure but with its own starting spins, with VASP's own PAW files and energies of the elements. Our DFT code's values are in brackets.", "It has space group Cmmm, with a = 5.485 Å (5.484 Å), b = 7.689 Å (7.709 Å), c = 2.766 Å (2.757 Å).", "Formation energy: −0.437 eV per atom (−0.438).", "Volume: 14.58 Å³ per atom (14.57).", "Gap: 0.00 eV (0.00).", "Net moment: 0.00 μB per formula unit (0.00).", "Largest site moment: 4.05 μB (4.05).", "Magnetism: antiferromagnetic, with no net moment. Spins are opposed in all of the Mn–Mn pairs at 2.77 Å. The spins form alternating (001) layers, 2.8 Å apart. The moments within atomic spheres, whose radii are about 0.4 of each atom's shortest bond and so grow with it, are Mn ±4.05, Rh ±0.23 μB.", "This is the lowest state found from nine collinear starts. On the structure relaxed from parallel spins, rougher runs with fewer k-points give the states these energies in meV per Mn, by the share of Mn–Mn pairs that are opposed: this order (all at 2.79 Å and none at 4.72 Å), −175; all at 2.79 Å and half at 4.72 Å, −120; none at 2.79 Å and all at 4.72 Å, −117; half at 2.79 Å and all at 4.72 Å, −106; parallel, 0. With each relaxed and with the full k-points, this state lies 174 meV per Mn below parallel spins. The list leaves out further states, from −87 up."], "run_times": {"this_calculation": ["The learned potential PET-OMat, finite-difference Hessian to precondition DFT's relaxation, 5 runs: from 8 s (4 atoms) to 11 s (8 atoms) on 4 vCPUs (Intel Xeon), summing to 45 s."]}}], "run_times": {"relaxation_and_ground_state": ["The learned potential PET-OMat, first guess at the structure, which DFT may not use (4 atoms): 9 s on 4 vCPUs (AMD EPYC).", "Our DFT code, r²SCAN single point, 11 runs (spin-polarised): from 3 s (4 atoms, 144 k-points) to 21 s (8 atoms, 270 k-points, light settings) on 4 vCPUs, summing to 98 s.", "Our DFT code, r²SCAN single point, 5 runs (spin-polarised): from 7 s (8 atoms, 320 k-points, light settings) to 24 s (16 atoms, 192 k-points, light settings) on 16 vCPUs, summing to 91 s.", "Our DFT code, r²SCAN relaxation, 5 runs (spin-polarised, 5 steps): from 9 s (4 atoms, 704 k-points) to 41 s (4 atoms, 3,456 k-points) on 16 vCPUs, summing to 99 s.", "Our DFT code, r²SCAN single point with band energies (8 atoms, 810 k-points, bands at 298 k-points, spin-polarised): 32 s on 16 vCPUs (Intel Xeon).", "Our DFT code, r²SCAN single point with density of states (8 atoms, 180 k-points, 1,440-point k-mesh for the density of states, spin-polarised): 17 s on 16 vCPUs (Intel Xeon).", "Our DFT code, r²SCAN+SOC single point with density of states (8 atoms, 180 k-points, 1,440-point k-mesh for the density of states): 85 s on 16 vCPUs (Intel Xeon).", "Together these used 94 vCPU-minutes."]}}